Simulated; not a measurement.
{"formula": "Zr2Se2S", "space_group": "C2/m", "property": "electric field gradients and quadrupole couplings", "method": {"name": "r²SCAN", "program": "dft", "known_error": "In our tests on 74 crystals, 83 quadrupole couplings of various elements lay typically 10% from the measured ones, and within 25% four times in five, though small ones can be far off."}, "notes": ["The gradients are for atoms at rest. Vzz is the tensor's principal value of largest size. A coupling is the size of eQVzz/h, for the isotope's tabulated quadrupole moment Q (Stone, IAEA, INDC(NDS)-0833, 2021). A site's number counts its element's sites in the structure's order."], "caution": "Some of these results are doubtful; see the notes after them.", "structure": {"cell": {"a": 6.399, "b": 11.223, "c": 6.474, "beta": 106.84}, "sites": [["Zr", "2a", 0, 0, 0], ["Zr", "2d", 0, 0.5, 0.5], ["Zr", "4g", 0, 0.3311, 0], ["Se", "8j", 0.2399, 0.1698, 0.2706], ["S", "4i", 0.2629, 0, 0.7654]], "relaxed_in": "r²SCAN", "starting_structure": "a calculated one, made by putting other elements into a structure from the Materials Project or the Crystallography Open Database and relaxing it with the learned potential PET-OMat"}, "values": {"sites": {"Zr1": {"Vzz_1e21_V_per_m2": 2.69, "asymmetry": 0.14, "isotope": "91Zr", "quadrupole_coupling_size_MHz": 11.5, "highest_NQR_line_MHz": 3.43}, "Zr2": {"Vzz_1e21_V_per_m2": 2.41, "asymmetry": 0.07, "isotope": "91Zr", "quadrupole_coupling_size_MHz": 10.2, "highest_NQR_line_MHz": 3.07}, "Zr3": {"Vzz_1e21_V_per_m2": -2.01, "asymmetry": 0.6, "isotope": "91Zr", "quadrupole_coupling_size_MHz": 8.57, "highest_NQR_line_MHz": 2.42}, "Se": {"Vzz_1e21_V_per_m2": 1.61, "asymmetry": 0.31}, "S": {"Vzz_1e21_V_per_m2": 0.87, "asymmetry": 0.57, "Vzz_axis": "towards a neighbouring Zr", "isotope": "33S", "quadrupole_coupling_size_MHz": 1.46, "highest_NQR_line_MHz": 0.767}}}, "ground_state": {"method": "r²SCAN", "program": "dft", "energy_above_hull_meV_per_atom": 20, "magnetic_order": "none"}, "notes_on_the_results": {"notes": ["By Löwdin's projections, S's p orbital along the axis of Vzz holds 1.54 electrons, and the two across it 1.57 each on average. These counts move charge from anions to cations, so they compare only between sites with like neighbours, and to about 0.03 electron. In our tests an imbalance of under 0.2 electron followed the gradient poorly.", "At Zr1, Zr2, Zr3 and Se, a coarser mesh of k-points may change the gradient by up to a quarter, or by 0.04 × 10²¹ V/m² where it is small."]}, "run_times": {"this_property": ["r²SCAN single point with electric field gradients, 2 runs (10 atoms): 19 s (840 k-points) and 41 s (13×13×13 k-mesh) on 16 vCPUs (AMD EPYC).", "r²SCAN single point (10 atoms, 432 k-points): 17 s on 16 vCPUs (AMD EPYC).", "Together these used 21 vCPU-minutes."]}}